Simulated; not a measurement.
{"formula": "IrBi2", "space_group": "Pnnm", "property": "relaxed structure and formation energy", "method": {"name": "r²SCAN+rVV10", "program": "dft"}, "notes": ["A learned potential took the relaxation's first steps, and DFT finished it. No distortion of lower symmetry was looked for, except any that an order of spins or orbitals brings, so the crystal may be unstable against one.", "The values with spin–orbit coupling rest on a further run, with no atom moved. All the others leave it out. In our tests on four compounds of Pb, formation energies lay 0.12 eV per atom below measured enthalpies on average without the coupling, and 0.03 below with it.", "The hull is built from a list of measured and predicted phases of these elements, in the same method. Most of those were relaxed by a learned potential and then loosely by DFT, which in a few left the potential's cell as it was.", "In our tests the cohesive energies of 22 transition metals missed by 0.4 eV per atom on average, and a compound carries its elements' errors in proportion.", "Without spin–orbit coupling, which lowers free atoms of Tl, Pb, Bi and Po, the cohesive energy is too high.", "The states at the Fermi level are averaged over about 0.1 eV.", "The formation energy is relative to fcc Ir and rhombohedral Bi."], "structure": {"cell": {"a": 5.769, "b": 6.82, "c": 3.815}, "sites": [["Ir", "2a", 0, 0, 0], ["Bi", "4g", 0.205, 0.3591, 0]], "relaxed_in": "r²SCAN+rVV10", "before_relaxation": {"source": "a calculated one from the Open Quantum Materials Database", "space_group": "Pnnm", "cell": {"a": 5.961, "b": 6.9, "c": 3.731}, "sites": [["Ir", "2a", 0, 0, 0], ["Bi", "4g", 0.2007, 0.3592, 0]]}}, "values": {"formation_energy_eV_per_atom": -0.034, "energy_above_hull_meV_per_atom": 26, "cohesive_energy_eV_per_atom": 4.26, "band_gap_eV": 0.0, "states_at_fermi_level_per_eV_per_atom": 0.36, "unenhanced_sommerfeld_coefficient_mJ_per_K2_per_mol_of_atoms": 0.85, "density_g_per_cm3": 13.5, "volume_Å3_per_atom": 25.02, "magnetic_order": "none", "formation_energy_with_spin_orbit_eV_per_atom": 0.028, "band_gap_with_spin_orbit_eV": 0.0, "states_at_fermi_level_with_spin_orbit_per_eV_per_atom": 0.35, "dimensions_of_bonding": 3, "is_polar": false, "nearest_neighbours_Å": {"Ir–Bi": 2.72}, "neighbours": {"Ir": "6 Bi (2 at 2.72 and 4 at 2.73 Å) [octahedron]", "Bi": "3 Ir (1 at 2.72 and 2 at 2.73 Å) and 1 Bi at 3.05 Å"}, "shortest_distances_of_other_pairs_Å": {"Ir–Ir": 3.82}, "lowest_mixture_of_other_formulas": [{"formula": "IrBi3", "space_group": "Im-3", "share_of_atoms": 0.889, "formation_energy_eV_per_atom": -0.052, "structure_is_by_analogy": true}, {"formula": "Ir", "share_of_atoms": 0.111}], "energy_above_that_mixture_meV_per_atom": 12}, "measured": ["Measured on Bi2Ir (monoclinic, P21/c): band gap 0 eV (a metal, no gap).", "Measured on Bi2Ir (phase not stated): band gap 0 eV (a metal, no gap)."], "notes_on_the_results": {"notes": ["The crystal lies 26 meV per atom above another structure of this formula, one from the Materials Project in space group P2_1/c. That structure has a formation energy of −0.060 eV per atom and 24.7 Å³ per atom, and is listed with 12 atoms in its primitive cell. On its own mesh of k-points, that structure's gap is zero in r²SCAN+rVV10. The Materials Project or the COD lists a sample in that space group.", "No lower state came from starting with parallel spins."], "on_the_method": {"known_error": "On compounds with a large volume per atom in our tests, it missed measured formation enthalpies by 0.06 eV per atom and volumes by 1.7% on average. Its competing phases and elements may have used any of our builds. Put on one zero, their energies agreed within 0.13 meV per atom in nine of ten, but about one magnetic run in fifty ended in another state."}}, "run_times": {"relaxation_and_ground_state": ["The learned potential PET-MAD, first guess at the structure, which DFT may not use (6 atoms): 12 s on 4 vCPUs (AMD EPYC).", "r²SCAN+rVV10 single point, 5 runs (6 atoms): from 9 s (224 k-points, light settings) to 23 s (224 k-points, spin-polarised, light settings) on 4 vCPUs (Intel Xeon), summing to 75 s.", "r²SCAN+rVV10 relaxation, 2 runs (6 atoms): 8 s (240 k-points, 6 steps) and 8 s (540 k-points, 5 steps) on 16 vCPUs.", "r²SCAN+rVV10 single point with band energies (6 atoms, 280 k-points, bands at 256 k-points): 7 s on 16 vCPUs (Intel Xeon).", "r²SCAN+rVV10 single point with density of states (6 atoms, 160 k-points, 1,280-point k-mesh for the density of states): 11 s on 16 vCPUs (Intel Xeon).", "r²SCAN+rVV10+SOC single point with density of states (6 atoms, 160 k-points, 1,280-point k-mesh for the density of states): 49 s on 16 vCPUs (Intel Xeon).", "Together these used 28 vCPU-minutes."]}}